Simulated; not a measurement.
{"film": "amorphous In–Sn oxide (In:Sn = 9:1)", "defect": "one added H", "series": "Added H atoms in amorphous In–Sn oxide (In:Sn = 9:1), from site to site", "method": "Plane-wave PAW DFT in our DFT code, at the one k-point (¼, ¼, ¼) and at the film's own fixed lattice. r²SCAN found the structures, with the middle of a smooth cutoff at 330 eV in the searches and then at 540 eV. HSE06, DD-PBE0 and HISS are single points at those structures, at 510 eV. DD-PBE0 has 1/ε∞ = 0.242 of exact exchange, by the film's calculated ε∞, and HISS is a double range-separated hybrid. An even number of electrons was relaxed without spin, and then tested for a lower magnetic state in r²SCAN, but in the hybrids only at saddles with a narrow gap. \"HSE06, relaxed\" is no single point, but has each structure converged again in HSE06. At each charge DFT relaxed starting structures about the site, and for a full shell that stayed there a learned potential proposed more. The lowest form at the site was taken, which needn't be the lowest in the cell. Where hops were searched, it then settled, step by step, into any lower minimum that it reaches with its electrons kept, either over less than 0.2 eV or, if that minimum is no hop away, by a way no higher than its lowest hop. Values are for the settled form unless they say otherwise. H was searched throughout one sphere, of radius 3.5 Å about an O, so its forms lie at different places. At +1 it's a hydroxyl. At −1 it was searched as H⁻ on metal, and separately as a hydroxyl beside two electrons that metals trap within 4.2 Å of the H, and a level takes the lower of those in each method unless it says otherwise. That second search mostly began by drawing two metals together as the O between them made way, or by making room for a lone pair on any Sn, Sb or Ge. It had no learned potential, hops or settling, so how fast its form arises is unknown, and charge 0 wasn't started from it. A hop moves an O or H by over 1.5 Å to another site, or changes what an H is bonded to. It keeps any trapped electrons at every minimum and saddle on its way, and in r²SCAN has a barrier back of at least 0.15 eV. Its barrier is r²SCAN's highest saddle over the start, with no zero-point energy or correction for images. Where it has several, those within 0.1 eV of that one were tested too, and some lower ones, as where its prefactor is large. Its rate adds the waiting time over any of them that lengthens the wait by a quarter or more in some method. An untested one may still be the slowest. A rate is along that one way, and counts no time in any minimum but the start. A hop's end may fall further. A single hop may be undone, so these aren't the activation energies of diffusion. Climbing-image nudged elastic bands (NEBs) ran towards the likeliest neighbouring minima. A saddle was sought at each hump, and any that converged was relaxed down both sides, until saddles, or NEBs with no hump, joined the two ends, or a few rounds had run. The lowest hops found are given, with each sort of end in turn. Rates are from harmonic transition-state theory with quantum modes and no thermal expansion, times Skodje and Truhlar's tunnelling factor for a parabolic barrier. A prefactor is one saddle's rate divided by exp(−barrier/kT), so it includes the zero-point energy, which the barrier leaves out. Every method's rate has r²SCAN's prefactor, in which any other mode within 15 cm⁻¹ of zero counts as 15. The modes are the whole cell's, at the lower cutoff. Structures and charges are r²SCAN's. A metal counts as bonded to O and to H within 2.65 and 2.45 Å for In and 2.6 and 2.35 Å for Sn. A bond to O is broken or made if it passes that by 0.15 Å on both sides. Coordinates are in Å from the O, the vacant site, the H or the middle of two H.", "film's_making": "The film is modelled by 6 cubic and periodic cells of 153 atoms, with no surface and no hydrogen of their own. They're fully oxidised (In at +3, Sn at +4), so no cation dopes them, and they have no carriers. A learned potential cooled each from a melt, at 30 K/ps from 1,900 to 700 K, at no pressure. Its cations began mixed at random, and cells so small can't show whether they would separate. 6 more of this film's cells were dropped for beginning to crystallise. r²SCAN relaxed the cells to zero pressure, though a cube keeps a shear stress, mostly of 1 to 2 GPa, and aged them: it put a vacancy (neutral, and +2) or a proton at each O, or a hydride beside each metal atom, relaxed, undid that and relaxed again, and kept forms that were over 0.04 eV lower with no O–O or metal–metal bond. A wider search can still find lower ones. A sputtered or ALD film isn't made so, and its structure may differ.", "known_errors": "A random sample of defects was repeated, across some tens of amorphous oxides of In or Sn with various other cations. At the same structures, 55 r²SCAN barriers differed in VASP by 0.04 eV (root mean square; 5% of their mean). Against the RPA at the same structures, 227 barriers differed by 14% of their mean in r²SCAN, 8% in HSE06, 7% in DD-PBE0 and 18% in HISS (root mean squares). On average r²SCAN's were 7% lower, and HISS's 7% higher. The following tests are of the same methods in amorphous In–Ga–Zn oxides, and not in this film. At 34 sites r²SCAN's search was repeated with twice the effort and another seed. Of their 50 lowest barriers, 37 stayed within 0.05 eV. The rest moved by a median of 24%, and three several-fold, mostly as the defect began in another form. At the full cutoff and with opposite finite differences, 12 hops' r²SCAN prefactors moved by 0.08 of a decade (root mean square; 20%), but the harmonic approximation itself wasn't tested. Converged again in cells eight times as large, in r²SCAN at the lower cutoff, 61 barriers moved by 0.10 eV (root mean square; 12% of their mean), and most where the defect rearranges the film widely. Nine more had saddles whose filled level lay over r²SCAN's conduction edge or within 0.3 eV of it, and at least four of those ionised. Even with their electrons kept at the defect, the nine fell by 25% on average (17% in HSE06 at those structures), and two by over 75%. ", "lab_check": "Nothing that this method gives for defects in this film has been checked against measurements. Against six measured amorphous oxides with Sn or Mg, HSE06's gaps were on average 31% too narrow, and HISS's and DD-PBE0's 12 and 15% off (root mean squares). What follows is of the same method in oxides of In, Ga and Zn alone. We found no measurement of single hops in a film, or of H⁻'s, so only H⁺'s long-range diffusion was tested. For H⁺ in crystalline In₂O₃, HSE06's diffusivity at 450 °C was 6 times the measured one, within our bar of 30 times, but its activation energy was 44% (0.21 eV) too high, which misses our bar of 25%. In amorphous InGaZnO₄, HSE06's diffusivity (a geometric mean of eight cells) was off from four measured ones by a factor of 12 (from the logarithms' root mean square), within the bar of 30, being about 12 times too low at 100 °C and 19 times too high at 400. Its activation energy was 54% (0.44 eV) over the slope through those four, which misses the bar of 25%, and the other methods' were 46 to 68% over. The search was widened after the first comparison, in which HSE06 had a factor of 14 and 61%. The four are from one study, by way of a later paper's figure, of films rich in H whose ratio we took to be 1:1:1, and don't lie on one line: deuterium's slope up to 200 °C is 0.89 eV, and H's from 300 °C is 1.29. In crystalline ZnO, where we set no bar as measured slopes disagree, HSE06's diffusivity at 300 °C was about 85 times two measured ones, which traps may lower. Models of films' anneals and transistors' drift that were built on like calculations have missed their tests against measurements.", "cell": {"atoms": "In54 Sn6 O93", "side_Å": 12.66, "film's_density_g/cm³": 6.94}, "site": "cell 1, site 131, an O that was chosen at random, apart from its cell's others", "charges": [{"charge": "+1", "start": {"hydrogen_is": "a hydroxyl", "hydrogen": [{"nearest_O_Å": 0.974, "next_O_Å": 2.28, "between_those_O_Å": 3.22, "nearest_O's_metals": "In at 2.17 Å (5 O), In at 2.21 Å (6 O), In at 2.64 Å (7 O)", "Bader_charge_e": 0.6}]}, "search": "13 relaxations at neighbouring places, 28 NEBs and 32 saddles", "hops": [{"hop": "the proton moves to another O", "saddles_on_the_way": 1, "H_moves_Å": [1.24], "film's_change": {"furthest_move": "In by 0.24 Å"}, "saddle": {"its_unstable_mode_moves_most": "H", "hydrogen": [{"nearest_O_Å": 1.152, "next_O_Å": 1.41, "between_those_O_Å": 2.55, "nearest_O's_metals": "In at 2.13 Å (6 O), In at 2.14 Å (6 O), In at 2.33 Å (5 O)", "Bader_charge_e": 0.63}], "atoms_within_3.5_Å_of_the_moving_H_xyz": "H 0.00 0.00 0.00; O -0.04 0.61 0.97; O -0.21 -0.75 -1.17; In -2.11 1.12 0.96; O -0.99 -2.02 1.55; In -0.11 -0.63 2.71; O 1.60 2.38 -0.57; In -2.24 -1.07 -1.65; In 1.56 2.25 1.43; In 1.09 -2.41 -1.60; O -3.05 0.63 -0.82; O -1.52 2.90 -0.40", "imaginary_wavenumber_cm⁻¹": 778}, "end": {"hydrogen_is": "a hydroxyl", "hydrogen": [{"nearest_O_Å": 0.983, "next_O_Å": 2.28, "between_those_O_Å": 3.18, "nearest_O's_metals": "In at 2.17 Å (6 O), In at 2.17 Å (6 O), In at 2.29 Å (5 O)", "Bader_charge_e": 0.63}]}, "end_over_the_start_eV": {"r²SCAN": 0.55, "HSE06": 0.61, "DD-PBE0": 0.6, "HISS": 0.7, "HSE06, relaxed": 0.64}, "barrier_eV": {"r²SCAN": 0.8, "HSE06": 0.92, "DD-PBE0": 0.92, "HISS": 1.14, "HSE06, relaxed": 0.96}, "barrier's_range_across_methods": {"eV": 0.34, "percent_of_their_mean": 35}, "zero-point_change_eV": -0.16, "rates": {"100 °C": {"prefactor_THz": 3000.0, "log10_of_the_rate_per_second": {"r²SCAN": 4.7, "HSE06": 3.0, "DD-PBE0": 3.1, "HISS": 0.1, "HSE06, relaxed": 2.6}, "range_in_decades": 4.5, "H's_rate_over_D's": 4.1}, "250 °C": {"prefactor_THz": 800.0, "log10_of_the_rate_per_second": {"r²SCAN": 7.2, "HSE06": 6.0, "DD-PBE0": 6.1, "HISS": 4.0, "HSE06, relaxed": 5.7}, "range_in_decades": 3.2, "H's_rate_over_D's": 2.8}, "400 °C": {"prefactor_THz": 400.0, "log10_of_the_rate_per_second": {"r²SCAN": 8.6, "HSE06": 7.7, "DD-PBE0": 7.7, "HISS": 6.1, "HSE06, relaxed": 7.4}, "range_in_decades": 2.5, "H's_rate_over_D's": 2.3}}}, {"hop": "the proton moves to another O", "saddles_on_the_way": 1, "H_moves_Å": [1.84], "film's_change": {"furthest_move": "O by 0.33 Å"}, "saddle": {"its_unstable_mode_moves_most": "H", "hydrogen": [{"nearest_O_Å": 1.282, "next_O_Å": 1.31, "between_those_O_Å": 2.58, "nearest_O's_metals": "In at 2.18 Å (5 O), In at 2.31 Å (6 O), In at 2.39 Å (7 O)", "Bader_charge_e": 0.6}], "atoms_within_3.5_Å_of_the_moving_H_xyz": "H 0.00 0.00 0.00; O -0.60 -1.01 -0.51; O 0.73 1.05 0.31; O 0.58 1.44 -2.18; O -0.67 0.50 2.59; In 2.36 0.71 -1.18; O 1.69 -1.26 -1.87; In -0.31 2.86 -0.78; In -0.17 -0.87 -2.85; In 1.03 1.63 2.35; In 0.64 -2.95 -0.67; O -2.02 2.35 0.52; In -2.70 -1.58 -0.67; In -2.54 0.61 1.86", "imaginary_wavenumber_cm⁻¹": 1482}, "end": {"hydrogen_is": "a hydroxyl", "hydrogen": [{"nearest_O_Å": 0.977, "next_O_Å": 2.17, "between_those_O_Å": 2.7, "nearest_O's_metals": "In at 2.14 Å (5 O), In at 2.35 Å (6 O), In at 2.36 Å (6 O)", "Bader_charge_e": 0.59}]}, "end_over_the_start_eV": {"r²SCAN": 0.1, "HSE06": 0.11, "DD-PBE0": 0.11, "HISS": 0.13, "HSE06, relaxed": 0.14}, "barrier_eV": {"r²SCAN": 1.0, "HSE06": 1.15, "DD-PBE0": 1.14, "HISS": 1.39, "HSE06, relaxed": 1.15}, "barrier's_range_across_methods": {"eV": 0.39, "percent_of_their_mean": 33}, "zero-point_change_eV": -0.17, "rates": {"100 °C": {"prefactor_THz": 59000.0, "log10_of_the_rate_per_second": {"r²SCAN": 3.2, "HSE06": 1.2, "DD-PBE0": 1.3, "HISS": -2.0, "HSE06, relaxed": 1.2}, "range_in_decades": 5.3, "H's_rate_over_D's": 15.2}, "250 °C": {"prefactor_THz": 4400.0, "log10_of_the_rate_per_second": {"r²SCAN": 6.0, "HSE06": 4.6, "DD-PBE0": 4.6, "HISS": 2.2, "HSE06, relaxed": 4.6}, "range_in_decades": 3.8, "H's_rate_over_D's": 4.4}, "400 °C": {"prefactor_THz": 1600.0, "log10_of_the_rate_per_second": {"r²SCAN": 7.7, "HSE06": 6.6, "DD-PBE0": 6.6, "HISS": 4.8, "HSE06, relaxed": 6.6}, "range_in_decades": 2.9, "H's_rate_over_D's": 2.9}}, "notes": ["Its prefactor is unusually large, as the modes are much softer at the saddle. The harmonic rate may be too high."]}, {"hop": "the proton moves to another O", "saddles_on_the_way": 1, "H_moves_Å": [1.65], "film's_change": {"furthest_move": "O by 1.16 Å", "move_over_0.5_Å": "3 O", "bonds_broken": "2 In–O", "bonds_made": "1 In–O"}, "saddle": {"its_unstable_mode_moves_most": "H", "hydrogen": [{"nearest_O_Å": 1.187, "next_O_Å": 1.29, "between_those_O_Å": 2.45, "nearest_O's_metals": "In at 2.14 Å (5 O), In at 2.29 Å (6 O), In at 2.32 Å (7 O)", "Bader_charge_e": 0.61}], "atoms_within_3.5_Å_of_the_moving_H_xyz": "H 0.00 0.00 0.00; O 0.21 -1.13 -0.31; O -0.56 1.14 0.24; In -1.87 -1.61 -0.45; In -1.42 0.34 2.17; In 0.88 -0.85 -2.51; In 0.85 2.65 -0.37; O 1.75 1.32 -1.87; O 0.54 0.42 2.81; O -2.83 -0.06 0.64; O 2.37 1.61 0.72; In -2.48 1.60 -0.73; O -1.13 -1.77 -2.54; In 1.70 -2.87 -0.31; O 2.76 -1.25 -1.46", "imaginary_wavenumber_cm⁻¹": 986}, "end": {"hydrogen_is": "a hydroxyl", "hydrogen": [{"nearest_O_Å": 0.987, "next_O_Å": 1.91, "between_those_O_Å": 2.85, "nearest_O's_metals": "In at 2.19 Å (6 O), In at 2.26 Å (6 O), In at 2.41 Å (6 O)", "Bader_charge_e": 0.61}]}, "end_over_the_start_eV": {"r²SCAN": 0.99, "HSE06": 1.09, "DD-PBE0": 1.08, "HISS": 1.22, "HSE06, relaxed": 1.13}, "barrier_eV": {"r²SCAN": 1.3, "HSE06": 1.46, "DD-PBE0": 1.46, "HISS": 1.69, "HSE06, relaxed": 1.54}, "barrier's_range_across_methods": {"eV": 0.38, "percent_of_their_mean": 26}, "zero-point_change_eV": -0.17, "rates": {"100 °C": {"prefactor_THz": 10000.0, "log10_of_the_rate_per_second": {"r²SCAN": -1.6, "HSE06": -3.7, "DD-PBE0": -3.7, "HISS": -6.8, "HSE06, relaxed": -4.7}, "range_in_decades": 5.2, "H's_rate_over_D's": 5.0}, "250 °C": {"prefactor_THz": 2200.0, "log10_of_the_rate_per_second": {"r²SCAN": 2.8, "HSE06": 1.3, "DD-PBE0": 1.3, "HISS": -0.9, "HSE06, relaxed": 0.6}, "range_in_decades": 3.7, "H's_rate_over_D's": 3.1}, "400 °C": {"prefactor_THz": 1100.0, "log10_of_the_rate_per_second": {"r²SCAN": 5.3, "HSE06": 4.1, "DD-PBE0": 4.1, "HISS": 2.4, "HSE06, relaxed": 3.5}, "range_in_decades": 2.9, "H's_rate_over_D's": 2.5}}, "notes": ["Its prefactor is unusually large, as the modes are much softer at the saddle. The harmonic rate may be too high."]}]}, {"charge": "−1", "start": {"hydrogen_is": "H on metal", "hydrogen": [{"nearest_O_Å": 2.461, "its_metals": "In at 1.79 Å (5 O), In at 1.98 Å (5 O)", "Bader_charge_e": -0.44}]}, "search": "22 relaxations at neighbouring places, 11 NEBs and 16 saddles", "ionising": "It can give electrons to the conduction band, as it becomes a hydroxyl. In r²SCAN the lowest such way found has its top 0.69 eV over the start. That is only an upper bound, and has no rate, since the band lies well over its true edge at this k-point.", "hops": [{"hop": "H moves among the metals", "saddles_on_the_way": 1, "H_moves_Å": [2.28], "film's_change": {"furthest_move": "O by 1.69 Å", "move_over_0.5_Å": "2 O and 1 In", "bonds_broken": "5 In–O", "bonds_made": "4 In–O"}, "saddle": {"its_unstable_mode_moves_most": "H", "hydrogen": [{"nearest_O_Å": 2.357, "its_metals": "In at 1.95 Å (5 O), In at 2.08 Å (5 O)", "Bader_charge_e": -0.43}], "atoms_within_3.5_Å_of_the_moving_H_xyz": "H 0.00 0.00 0.00; In 0.51 1.78 0.63; In -0.18 -0.82 1.90; O 1.98 -0.62 -1.12; O -1.11 1.19 1.88; O -1.50 1.86 -0.71; O 1.82 0.25 1.76; In -2.76 0.46 0.44; In 0.78 -2.38 -1.37; O 0.16 -2.71 0.91; O 0.03 -0.84 -2.80; O -2.25 -1.24 1.53; In -1.37 0.85 -2.63; O -2.69 -0.65 -1.61; In 1.86 0.64 -2.69; In 3.32 -0.73 0.38", "imaginary_wavenumber_cm⁻¹": 66}, "end": {"hydrogen_is": "H on metal", "hydrogen": [{"nearest_O_Å": 2.489, "its_metals": "In at 1.88 Å (5 O), In at 2.12 Å (5 O), In at 2.33 Å (6 O)", "Bader_charge_e": -0.49}]}, "end_over_the_start_eV": {"r²SCAN": 0.04, "HSE06": -0.09, "DD-PBE0": -0.08, "HISS": -0.14, "HSE06, relaxed": -0.08}, "barrier_eV": {"r²SCAN": 0.59, "HSE06": 0.52, "DD-PBE0": 0.52, "HISS": 0.51, "HSE06, relaxed": 0.52}, "barrier's_range_across_methods": {"eV": 0.08, "percent_of_their_mean": 16}, "zero-point_change_eV": -0.02, "rates": {"100 °C": {"prefactor_THz": 2.4, "log10_of_the_rate_per_second": {"r²SCAN": 4.3, "HSE06": 5.4, "DD-PBE0": 5.4, "HISS": 5.5, "HSE06, relaxed": 5.4}, "range_in_decades": 1.1, "H's_rate_over_D's": 1.3}, "250 °C": {"prefactor_THz": 2.1, "log10_of_the_rate_per_second": {"r²SCAN": 6.6, "HSE06": 7.3, "DD-PBE0": 7.3, "HISS": 7.4, "HSE06, relaxed": 7.4}, "range_in_decades": 0.8, "H's_rate_over_D's": 1.2}, "400 °C": {"prefactor_THz": 1.9, "log10_of_the_rate_per_second": {"r²SCAN": 7.8, "HSE06": 8.4, "DD-PBE0": 8.4, "HISS": 8.5, "HSE06, relaxed": 8.4}, "range_in_decades": 0.6, "H's_rate_over_D's": 1.1}}}, {"hop": "H moves among the metals", "saddles_on_the_way": 1, "H_moves_Å": [3.68], "film's_change": {"furthest_move": "O by 2.04 Å", "move_over_0.5_Å": "4 O", "bonds_broken": "6 In–O", "bonds_made": "4 In–O"}, "saddle": {"its_unstable_mode_moves_most": "H", "hydrogen": [{"nearest_O_Å": 2.277, "its_metals": "In at 1.70 Å (4 O)", "Bader_charge_e": -0.3}], "atoms_within_3.5_Å_of_the_moving_H_xyz": "H 0.00 0.00 0.00; In -1.39 0.95 -0.21; O 0.28 -1.74 1.44; O -0.16 -1.76 -1.50; O 2.40 -0.04 -0.18; In 1.52 -1.98 -0.27; O 0.17 2.45 -0.97; Sn 2.05 1.90 -0.58; O -2.74 -0.05 1.14; In -1.84 -2.02 1.36; O -1.41 2.41 1.37; O 1.63 0.83 -2.61; In 0.04 -0.59 -3.14; In 0.32 -0.91 3.35", "imaginary_wavenumber_cm⁻¹": 127}, "end": {"hydrogen_is": "H on metal", "hydrogen": [{"nearest_O_Å": 2.36, "its_metals": "In at 1.84 Å (5 O), In at 2.15 Å (5 O)", "Bader_charge_e": -0.46}]}, "end_over_the_start_eV": {"r²SCAN": 0.48, "HSE06": 0.42, "DD-PBE0": 0.43, "HISS": 0.43, "HSE06, relaxed": 0.43}, "barrier_eV": {"r²SCAN": 1.03, "HSE06": 0.97, "DD-PBE0": 0.97, "HISS": 1.01, "HSE06, relaxed": 0.99}, "barrier's_range_across_methods": {"eV": 0.06, "percent_of_their_mean": 6}, "zero-point_change_eV": -0.01, "rates": {"100 °C": {"prefactor_THz": 1.8, "log10_of_the_rate_per_second": {"r²SCAN": -1.6, "HSE06": -0.8, "DD-PBE0": -0.9, "HISS": -1.4, "HSE06, relaxed": -1.1}, "range_in_decades": 0.8, "H's_rate_over_D's": 1.1}, "250 °C": {"prefactor_THz": 1.8, "log10_of_the_rate_per_second": {"r²SCAN": 2.4, "HSE06": 2.9, "DD-PBE0": 2.9, "HISS": 2.5, "HSE06, relaxed": 2.7}, "range_in_decades": 0.6, "H's_rate_over_D's": 1.1}, "400 °C": {"prefactor_THz": 1.9, "log10_of_the_rate_per_second": {"r²SCAN": 4.6, "HSE06": 5.0, "DD-PBE0": 5.0, "HISS": 4.7, "HSE06, relaxed": 4.9}, "range_in_decades": 0.4, "H's_rate_over_D's": 1.1}}}]}], "note_on_the_runs": "A run of rough relaxations has up to four, with the time of all and the steps of the longest.", "run_times": ["rough r²SCAN relaxations of a search, in our DFT code, 10 runs (154 atoms): 143 to 1,595 s each on 4 vCPUs (AMD EPYC, Intel Xeon).", "rough r²SCAN bands, with their saddles and descents, in our DFT code, 39 runs (154 atoms): 183 to 8,486 s each on 4 vCPUs (AMD EPYC, Intel Xeon).", "r²SCAN saddle search and single point, in our DFT code, 6 runs (154 atoms): 228 to 1,093 s each on 8 vCPUs (AMD EPYC, Intel Xeon).", "single points in HSE06, DD-PBE0, HISS, with the search for lower states, in our DFT code, 10 runs (154 atoms): 36 to 39 s each on one H100.", "HSE06 saddle search and single point, in our DFT code, 5 runs (154 atoms): 27 to 42 s each on one H100.", "r²SCAN relaxation and single point, in our DFT code, 5 runs (154 atoms): 193 to 488 s each on 8 vCPUs (AMD EPYC, Intel Xeon).", "HSE06 relaxation and single point, in our DFT code, 5 runs (154 atoms): 21 to 22 s each on one H100.", "the whole cell's rough r²SCAN force constants, by finite differences, in our DFT code, 7 runs (154 atoms): 141 to 165 s each on one H100."]}